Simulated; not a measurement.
{"formula": "BaZn2O3", "space_group": "Immm", "property": "band gap", "method": {"name": "HSE06, without phonons or spin–orbit coupling, but for the values that name the coupling", "program": "dft", "known_error": "In our tests on 31 oxides and halides of Zn, Cd, Ga, In, Ge, Sn or Sb, HSE06's gap was nearly always narrower than the measured one, by 0.55 eV on average."}, "notes": ["Coordinates of k are in the reciprocal axes of the conventional cell."], "structure": {"cell": {"a": 3.531, "b": 4.31, "c": 10.469}, "sites": [["Ba", "2a", 0, 0, 0], ["Zn", "4i", 0, 0, 0.3111], ["O", "2c", 0.5, 0.5, 0], ["O", "4j", 0.5, 0, 0.2146]], "relaxed_in": "r²SCAN", "starting_structure": "a calculated one from the Alexandria database"}, "values": {"band_gap_eV": 3.16, "gap_type": "indirect", "valence_top_at": "zone-boundary point k = (0.5, 0.5, 0)", "conduction_bottom_at": "Γ", "least_direct_gap_eV": 3.71, "least_direct_gap_at": "Γ", "band_gap_with_spin_orbit_eV": 3.16}, "ground_state": {"method": "r²SCAN", "program": "dft", "energy_above_hull_meV_per_atom": 23, "band_gap_eV": 2.11, "magnetic_order": "none"}, "notes_on_the_results": {"notes": ["Spin–orbit coupling doesn't change the gap in r²SCAN on this structure, and so is taken not to change HSE06's."]}, "run_times": {"this_property": ["HSE06 single point (6 atoms, 128 k-points): 9 s on 16 vCPUs (AMD EPYC).", "r²SCAN+SOC single point with band energies (6 atoms, 128 k-points, with a search for the band edges): 23 s on 16 vCPUs (Intel Xeon).", "Together these used 8.5 vCPU-minutes.", "Of these, the runs added for a study of the band edges with spin–orbit coupling used 6.1 vCPU-minutes."]}}